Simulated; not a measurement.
{"formula": "Rb2TeO3", "space_group": "C2/m", "property": "electric field gradients and quadrupole couplings", "method": {"name": "r²SCAN", "program": "dft", "known_error": "In our tests on 74 crystals, 83 quadrupole couplings of various elements lay typically 10% from the measured ones, and within 25% four times in five, though small ones can be far off."}, "notes": ["The gradients are for atoms at rest. Vzz is the tensor's principal value of largest size. A coupling is the size of eQVzz/h, for the isotope's tabulated quadrupole moment Q (Stone, IAEA, INDC(NDS)-0833, 2021). A site's number counts its element's sites in the structure's order.", "Spin–orbit coupling is left out, which can move the gradients at and beside Te. In our tests it moved some heavy elements' by next to nothing, and Bi's in Bi₂Se₃ by over half.", "The remaining notes are on the crystal's structure and ground state.", "A real form can lie above another if it is made at high pressure or temperature. DFT can also misrank two forms, as r²SCAN puts rutile above anatase, and hcp Co above bcc.", "The gap in r²SCAN is typically 20 to 30% too narrow, by our tests."], "caution": "Some of these results are doubtful; see the notes after them.", "structure": {"cell": {"a": 11.636, "b": 6.448, "c": 7.506, "beta": 93.78}, "sites": [["Rb", "2a", 0, 0, 0], ["Rb", "2c", 0, 0, 0.5], ["Rb", "4i", 0.3187, 0, 0.3663], ["Te", "4i", 0.3353, 0, 0.8452], ["O", "4i", 0.1822, 0, 0.7594], ["O", "8j", 0.1095, 0.2775, 0.2812]], "relaxed_in": "r²SCAN", "starting_structure": "a calculated one from the Materials Project"}, "values": {"sites": {"Rb1": {"Vzz_1e21_V_per_m2": 4.71, "asymmetry": 0.94, "Vzz_axis": "along b", "isotope": "87Rb", "quadrupole_coupling_size_MHz": 15.2, "highest_NQR_line_MHz": 8.64}, "Rb2": {"Vzz_1e21_V_per_m2": 2.63, "asymmetry": 0.99, "isotope": "87Rb", "quadrupole_coupling_size_MHz": 8.5, "highest_NQR_line_MHz": 4.9}, "Rb3": {"Vzz_1e21_V_per_m2": 3.07, "asymmetry": 0.26, "Vzz_axis": "at 64° to its shortest bond (to O)", "isotope": "87Rb", "quadrupole_coupling_size_MHz": 9.92, "highest_NQR_line_MHz": 5.01}, "Te": {"Vzz_1e21_V_per_m2": -37.8, "asymmetry": 0.0}, "O1": {"Vzz_1e21_V_per_m2": 10.3, "asymmetry": 0.16, "isotope": "17O", "quadrupole_coupling_size_MHz": 6.35, "highest_NQR_line_MHz": 1.9}, "O2": {"Vzz_1e21_V_per_m2": 10.4, "asymmetry": 0.15, "isotope": "17O", "quadrupole_coupling_size_MHz": 6.45, "highest_NQR_line_MHz": 1.93}}}, "ground_state": {"method": "r²SCAN", "program": "dft", "energy_above_hull_meV_per_atom": 11, "magnetic_order": "none"}, "notes_on_the_results": {"notes": ["Where the asymmetry is near 1, Vzz's sign and axis say little.", "The remaining notes are on the crystal's structure and ground state.", "The crystal lies 11 meV per atom above another structure of this formula, one built by analogy with a form of K₂TeO₃, in space group P-3."]}, "run_times": {"this_property": ["r²SCAN single point with electric field gradients (12 atoms, 144 k-points): 18 s on 4 vCPUs (AMD EPYC)."]}}